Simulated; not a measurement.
{"subject": "Segregation of H as an interstitial to the Σ5 (310)[001] symmetric tilt boundary of Al3Sc (L12)", "series": ["Guests as interstitials at the Σ5 (310)[001] symmetric tilt boundary of Al3Sc (L12), in which the guest changes", "H as an interstitial at the grain boundaries of Al3Sc (L12), in which the boundary changes"], "method": "Plane-wave PAW r²SCAN, at a cutoff of 510 eV, with no spin–orbit coupling, zero-point energy or entropy. The periodic cell has 176 sites and one guest for every 1.06 nm² of the boundary, 8.2 Å from its images. Its size is fixed, and its second boundary, whose atoms are held, is 14.6 Å away. The learned potential PET-MAD proposed forms at the boundary from 66 starts. r²SCAN relaxed 13 of those forms, mostly the likeliest to be lowest. The perfect crystal, in a cell of 108 sites, was searched likewise. Throughout, the perfect crystal included, the guest is an added atom. It may prefer another sort of site, which isn't compared here. A guest beside a vacancy wasn't tried, and a large one may lie lower there. Relaxations ran to 0.015 eV/Å, looser than the program's default, on 4 k-points with a Gaussian smearing of 0.25 eV. Each energy is a single point on 19 k-points, at a smearing of 0.15 eV, with a search for lower electronic states, extrapolated to no smearing. In those the program solves a few k-points and interpolates to the rest, which isn't its default, and the search's trials take a coarser mesh. The other cells' meshes are about as dense. The other methods are such single points on r²SCAN's lowest structures, scaled to their own volume of Al3Sc: PBEsol (480 eV, lengths × 0.9961) and RPBE (480 eV, lengths × 1.0128). Neighbours are an element's atoms up to 1.25 times as far as its nearest. A Bader charge is left out where the program warned that the basins are ill-defined. A segregation energy is a form's energy less that of the guest's lowest form in the perfect crystal, so a negative one means that the boundary binds it. Whether the guest would dissolve or precipitate isn't tested.", "known_errors": "In our tests on 6 cases in conducting compounds, twice the area moved the lowest segregation energy by 0.03 eV on average (3% of the mean size, and at most 0.05 eV), and the change in the work of separation by 0.02 eV on average (2% of the mean size, and at most 0.03 eV). Harder searches on other potentials found a form over 0.05 eV lower, in the bulk or at the boundary, in 1 of 20 random cases, and on the faces in 1 of 20. The wider cells were of NiAl, RuAl and TiN, the searches were in those, ZrN and TaN, and neither had a silicide or an antisite. An added guest in a conducting compound has many forms. ", "lab_check": "Too few measurements could be compared to pass or fail our segregation energies in conducting compounds. Against the only one, a loosely measured free energy in NiAl, r²SCAN bound the guest too strongly, by 438% of the measured size.", "clean_boundary": {"method": "r²SCAN", "crystal": "L12", "sigma": 5, "disorientation_deg": 36.87, "energy_J_m2": 0.948, "excess_volume_A": 0.36, "work_of_separation_J_m2": 2.34, "roomiest_hole_radius_A": 2.33, "roomiest_hole_radius_in_the_bulk_A": 2.04, "repeat_in_coincidence_cells": 1, "found_by": "A search of 14,203 trials on interatomic potentials, ranked by the learned PET-MAD, varied the grains' slide, the boundary's number of atoms and its repeat, at the crystal's composition. r²SCAN relaxed the lowest candidates, and this is the lowest of those that ended soundly, or the simplest that ties with it."}, "in_the_perfect_crystal": [{"form": "interstitial", "r²SCAN": {"nearest_site_of_the_clean_cell_A": 1.67, "guest_to_neighbours_A": {"Al": [1.81, 1.82], "Sc": [2.07, 2.07]}, "guest_Voronoi_volume_A3": 9.4, "largest_move_of_the_host_A": 0.14, "guest_Bader_charge_e": -1.11}}, {"form": "interstitial", "r²SCAN": {"nearest_site_of_the_clean_cell_A": 1.71, "guest_to_neighbours_A": {"Al": [1.84, 1.84, 1.85], "Sc": [1.92]}, "guest_Voronoi_volume_A3": 10.1, "largest_move_of_the_host_A": 0.13, "guest_Bader_charge_e": -1.16, "above_the_lowest_eV": 0.0}}], "at_the_boundary": [{"form": "interstitial, 2.3 Å from the plane", "such_places_per_nm2": 3.79, "r²SCAN": {"nearest_site_of_the_clean_cell_A": 1.78, "guest_to_neighbours_A": {"Al": [1.89], "Sc": [2.03, 2.16, 2.17]}, "guest_Voronoi_volume_A3": 10.9, "largest_move_of_the_host_A": 0.11, "guest_Bader_charge_e": -0.89, "segregation_energy_eV": -0.74}}, {"form": "interstitial, 1.3 Å from the plane", "such_places_per_nm2": 1.89, "r²SCAN": {"nearest_site_of_the_clean_cell_A": 1.7, "guest_to_neighbours_A": {"Al": [1.86], "Sc": [2.1, 2.17, 2.18]}, "guest_Voronoi_volume_A3": 11.7, "largest_move_of_the_host_A": 0.17, "segregation_energy_eV": -0.7}}, {"form": "interstitial, 2.1 Å from the plane", "such_places_per_nm2": 3.79, "r²SCAN": {"nearest_site_of_the_clean_cell_A": 1.78, "guest_to_neighbours_A": {"Al": [1.85, 1.98], "Sc": [1.91, 1.95]}, "guest_Voronoi_volume_A3": 11.1, "largest_move_of_the_host_A": 0.08, "segregation_energy_eV": -0.7}}, {"form": "interstitial, 1.7 Å from the plane", "such_places_per_nm2": 3.79, "r²SCAN": {"nearest_site_of_the_clean_cell_A": 1.77, "guest_to_neighbours_A": {"Al": [1.82], "Sc": [1.95, 1.97]}, "guest_Voronoi_volume_A3": 11.5, "largest_move_of_the_host_A": 0.15, "guest_Bader_charge_e": -0.92, "segregation_energy_eV": -0.69}}, {"form": "interstitial, 1.0 Å from the plane", "such_places_per_nm2": 3.79, "r²SCAN": {"nearest_site_of_the_clean_cell_A": 1.8, "guest_to_neighbours_A": {"Al": [1.93, 1.93], "Sc": [1.99, 2.06]}, "guest_Voronoi_volume_A3": 12.0, "largest_move_of_the_host_A": 0.14, "segregation_energy_eV": -0.65}}, {"form": "interstitial, 1.6 Å from the plane", "such_places_per_nm2": 3.79, "r²SCAN": {"nearest_site_of_the_clean_cell_A": 1.78, "guest_to_neighbours_A": {"Al": [1.88, 1.95], "Sc": [1.93, 1.94]}, "guest_Voronoi_volume_A3": 10.9, "largest_move_of_the_host_A": 0.11, "guest_Bader_charge_e": -1.01, "segregation_energy_eV": -0.63}}], "lowest_form": {"segregation_energy_eV": {"r²SCAN": -0.74, "PBEsol": -0.71, "RPBE": -0.67}, "agreement": "The methods agree on the sign. In r²SCAN, PBEsol and RPBE the boundary binds the guest. They span 0.07 eV, or 9% of the largest."}, "cohesion": {"method": "The cell is parted at the weakest cut that was found for the clean boundary (others may be as weak) by 13 Å of vacuum, with a dipole correction, and relaxed. The change in the work of separation is the guest's energy on the faces less that in its lowest form at the boundary (Rice and Wang's measure), so a positive one strengthens it and a negative one embrittles it. This is ideal brittle parting, with no plasticity, and it matters only as far as the guest gathers there. r²SCAN relaxed 7 of the potential's forms on the faces.", "lab_check": "Too few measurements could be compared to pass or fail our changes to cohesion in conducting compounds. r²SCAN had the right sign for 0 of 2 guests that mechanical tests find to strengthen NiAl's boundaries, or for 2 of 2 with the guest left where the cut finds it. No other compound was checked.", "with_the_guest_in_its_lowest_form_on_or_just_under_either_face": {"form": "added, 0.3 Å beneath the outermost plane of a face that ends in Al and Sc, though open to the vacuum", "r²SCAN": {"guest_to_neighbours_A": {"Al": [1.66], "Sc": [2.11]}, "largest_move_of_the_host_A": 0.09, "change_in_work_function_eV": -0.01, "segregation_energy_eV": -1.2}, "change_in_work_of_separation_eV_per_guest": {"r²SCAN": -0.46, "PBEsol": -0.31, "RPBE": -0.46}, "at_this_coverage": {"r²SCAN": {"J_m2": -0.07, "percent_of_the_clean_work": -3.0}}, "agreement": "The methods agree on the sign. In r²SCAN, PBEsol and RPBE it lowers the work of separation of the boundary. They span 0.15 eV, or 33% of the largest."}, "with_the_guest_left_where_that_cut_finds_it": {"form": "added, 1.2 Å beyond the outermost plane of a face that ends in Al and Sc", "r²SCAN": {"guest_to_neighbours_A": {"Al": [1.77], "Sc": [2.06]}, "largest_move_of_the_host_A": 0.13, "change_in_work_function_eV": 0.0, "segregation_energy_eV": -0.93}, "change_in_work_of_separation_eV_per_guest": {"r²SCAN": -0.2, "PBEsol": -0.06, "RPBE": -0.23}, "at_this_coverage": {"r²SCAN": {"J_m2": -0.03, "percent_of_the_clean_work": -1.3}}, "agreement": "The methods agree on the sign. In r²SCAN, PBEsol and RPBE it lowers the work of this parting, which isn't the easiest. They span 0.17 eV, or 74% of the largest."}}, "structure": {"about": "The lowest form at the boundary, relaxed in r²SCAN, in Å, from the guest outwards. The boundary is normal to z.", "cell": [[8.173, 0.0, 0.0], [4.087, 12.923, 0.0], [0.0, 0.0, 29.149]], "atoms": "H 0.00 0.00 0.00; Al -1.79 -0.19 -0.57; Sc 0.35 0.70 1.88; Sc 0.34 -2.13 0.01; Sc 0.35 1.65 -1.36; Al 2.47 -0.18 -0.57; Al 0.37 -0.90 -2.64; Al -1.70 -1.48 1.92; Al -1.72 2.45 0.50; Al 2.40 -1.45 1.88; Al 2.41 2.42 0.49; Al -1.69 -2.77 -1.97; Al -1.68 1.04 -3.27; Al 0.36 -1.99 3.48; Al 2.40 -2.78 -1.96; Al 2.40 1.05 -3.27; Sc -3.72 0.69 1.85; Al 0.35 4.22 0.02; Sc -3.72 -2.22 0.04; Al -1.69 2.50 3.14; Al -1.69 -0.04 4.14; Al -1.68 3.65 -2.00; Al -1.67 -4.18 0.38; Al -3.74 -0.89 -2.60; Al 2.40 2.50 3.14; Al 2.40 -0.04 4.13; Al 2.39 3.65 -2.00; Al 2.38 -4.18 0.38; Al 0.35 2.99 -3.93; Al 0.35 -4.79 -1.30; Sc 4.45 1.73 -1.41; Al 0.36 1.76 4.78; Al -1.68 -1.52 -4.58; Sc 0.36 -3.47 -3.91; Sc 0.36 0.42 -5.22; Al -1.70 -4.03 2.93; Al 2.40 -1.52 -4.58; Al -1.69 4.88 1.72; Al -3.74 -2.00 3.49; Al 2.41 -4.01 2.93; Al 0.36 4.39 3.50; Al 2.40 4.87 1.72; Al 4.44 4.25 0.01; Sc 0.36 5.57 -2.63; Al 0.36 -0.76 6.12; Sc 0.35 -6.01 1.48; Al -3.73 -4.80 -1.29; Sc -1.69 -2.69 5.48; Sc -3.73 -3.46 -3.90; Sc -3.73 0.41 -5.21; Al -1.69 6.21 -0.66; Al -1.69 -5.40 -3.25; Al -1.69 2.35 -5.88; Sc 2.40 -2.69 5.49; Al 0.36 -4.64 4.70; Al 4.44 3.00 -3.95; Al 2.40 6.21 -0.66; Al 4.44 1.75 4.78; Al 2.40 2.35 -5.88; Al 0.36 -2.17 -6.51; Al -1.69 3.75 5.53; Al -1.69 4.94 -4.57; Al 2.40 3.75 5.53; Sc -1.69 1.15 6.81; Al 2.40 4.94 -4.57; Al 4.44 4.40 3.51; Al -3.73 -0.76 6.13; Sc -3.73 -6.00 1.48; Sc 2.40 1.15 6.81; Al -1.69 -4.10 -5.85; Al -1.69 -0.23 -7.17; Al 2.40 -4.10 -5.85; Al 2.40 -0.23 -7.17; Al -3.73 -4.64 4.70; Sc 4.44 5.57 -2.63; Sc -1.69 6.33 4.22; Al -3.73 -2.17 -6.50; Sc 0.36 4.30 -6.52; Sc 2.40 6.33 4.22; Al 0.36 -6.05 -5.20; Al 0.36 1.70 -7.83; Al 0.36 3.11 7.42; Al 0.36 -3.34 7.42; Al 0.36 5.68 6.12; Al -1.69 -1.41 8.08; Al -5.77 -5.40 -3.25; Al 2.40 -1.41 8.08; Al -1.68 -5.28 6.76; Al 0.36 0.52 8.74; Al -3.73 -6.05 -5.20; Al 2.40 -5.28 6.76; Al -3.73 -3.34 7.42; Sc 4.44 4.30 -6.52; Al -1.69 -2.82 -8.46; Sc 0.36 -4.73 -7.78; Sc 0.36 -0.89 -9.10; Al 4.44 1.70 -7.83; Al 4.44 3.11 7.42; Al 2.40 -2.82 -8.46; Al -1.69 3.66 -8.46; Al 4.44 5.69 6.12; Al -3.73 0.52 8.74; Al 2.40 3.66 -8.46; Al -1.68 6.24 -7.16; Sc -1.69 5.05 8.06; Al 2.40 6.24 -7.16; Sc 2.40 5.05 8.06; Sc -3.73 -4.73 -7.78; Al -1.69 2.47 9.38; Sc -3.73 -0.89 -9.10; Al 2.40 2.47 9.38; Al -1.69 1.06 -9.88; Al 2.40 1.06 -9.88; Al 0.36 -2.05 10.01; Sc -1.69 -3.99 9.38; Sc 2.40 -3.99 9.37; Al 0.36 -5.93 8.70; Al 0.36 5.60 -9.06; Sc 0.36 3.02 -10.36; Sc -1.69 -0.11 10.69; Al -3.73 -2.05 10.01; Al 0.36 4.40 10.00; Sc 2.40 -0.11 10.69; Al 0.36 -3.54 -10.45; Al -3.73 -5.93 8.70; Al -1.69 -5.33 -9.81; Al -1.69 -1.58 -11.11; Al 2.40 -1.58 -11.11; Al 0.36 1.82 11.34; Al 4.45 5.59 -9.06; Al -3.73 -3.54 -10.45; Al 0.36 0.43 -11.66; Sc 4.44 3.02 -10.36; Al 4.44 4.40 10.00; Al 0.36 -4.62 11.31; Al -1.69 4.95 -11.07; Al -3.73 0.43 -11.66; Al 4.44 1.83 11.34; Al 2.40 4.95 -11.07; Al -1.69 -2.69 12.01; Al -1.69 6.35 10.64; Al 2.40 -2.69 12.01; Al -5.77 -5.33 -9.81; Al 2.40 6.35 10.64; Sc -1.69 3.78 11.94; Al 0.36 -0.79 12.63; Sc 2.40 3.78 11.94; Al -3.73 -4.62 11.31; Al 0.36 -2.13 -12.69; Al 0.36 -6.07 -11.45; Al -3.73 -0.79 12.63; Al -3.73 -2.13 -12.69; Sc -1.69 2.44 -13.09; Al -1.69 1.23 13.28; Al -3.73 -6.07 -11.45; Sc 2.40 2.44 -13.09; Sc -1.69 -4.27 -12.74; Al 2.40 1.23 13.28; Al 0.36 4.48 -12.86; Sc 2.40 -4.27 -12.74; Al 0.36 5.70 12.57; Al 0.36 0.64 -14.20; Al 0.36 3.15 13.92; Sc -1.69 -5.29 13.18; Al 4.44 4.48 -12.86; Sc 2.40 -5.29 13.18; Al 0.36 -3.39 14.03; Al 4.44 5.70 12.57; Sc -1.69 -1.35 -14.52; Al -3.73 0.64 -14.20; Sc 2.40 -1.35 -14.52; Al -3.73 -3.39 14.03; Al 4.44 3.15 13.92; Al 0.36 -5.99 -14.09; Al -1.69 5.12 -14.56; Al 2.40 5.12 -14.56; Al -3.73 -5.99 -14.09"}, "run_times": ["relaxations with the learned potential PET-MAD, which propose the guest's sites, 3 runs (108 to 176 atoms): 119 to 493 s each on 16 vCPUs (AMD EPYC).", "r²SCAN relaxation, 28 runs (108 to 177 atoms): 79 to 629 s each on 8 vCPUs (AMD EPYC, Intel Xeon).", "r²SCAN single point, with a search for lower electronic states, in the DFT code, 3 runs (108 to 109 atoms): 247 to 416 s each on 8 vCPUs (AMD EPYC).", "PBEsol stresses of the perfect crystal, for its lattice, in the DFT code (4 atoms): 5 s on 16 vCPUs (AMD EPYC).", "PBEsol single point, with a search for lower electronic states, in the DFT code, 2 runs (108 to 109 atoms): 119 to 137 s each on 8 vCPUs (AMD EPYC).", "RPBE stresses of the perfect crystal, for its lattice, in the DFT code (4 atoms): 5 s on 16 vCPUs (AMD EPYC).", "RPBE single point, with a search for lower electronic states, in the DFT code, 2 runs (108 to 109 atoms): 141 to 166 s each on 8 vCPUs (AMD EPYC).", "r²SCAN single point, with a search for lower electronic states, in the DFT code, 11 runs (176 to 177 atoms): 42 to 78 s each on one H200.", "r²SCAN single point, with a search for lower electronic states, in the DFT code, in which at least one calculation stopped for want of memory, 6 runs (177 atoms): 533 to 943 s each on 16 vCPUs (AMD EPYC, Intel Xeon).", "PBEsol single point, with a search for lower electronic states, in the DFT code, 5 runs (176 to 177 atoms): 22 to 44 s each on one H200.", "RPBE single point, with a search for lower electronic states, in the DFT code, 5 runs (176 to 177 atoms): 30 to 42 s each on one H200."]}